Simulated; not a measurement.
{"formula": "NiS6F2", "space_group": "C2/m", "property": "band gap", "method": {"name": "HSE06, without phonons or spin–orbit coupling, but for the values that name the coupling", "program": "dft", "known_error": "In our tests on eight compounds of Cr, Fe, Co or Ni without moments, HSE06's gap was always wider than the measured one, by 0.5 to 2.3 eV, about as much as it lay above plain r²SCAN's."}, "notes": ["If this gap lies between the filled and the empty d levels of Ni, HSE06 may overstate it, since in pyrite it sets such levels over 1 eV farther apart than GW does (Zhang and Jiang, 2021, Front. Chem. 9, 747972).", "HSE06's band edges were sought on its k-mesh, at points where the ground state's bands lie at or near their edges, and where its own levels pointed to a narrower gap. So a place that symmetry doesn't fix is usually taken from those bands, and is only rough.", "Coordinates of k are in the reciprocal axes of the conventional cell."], "structure": {"cell": {"a": 7.801, "b": 11.214, "c": 4.044, "beta": 108.67}, "sites": [["Ni", "2a", 0, 0, 0], ["S", "4i", 0.2446, 0, 0.4552], ["S", "8j", 0.1214, 0.3534, 0.6883], ["F", "4g", 0, 0.1592, 0]], "relaxed_in": "r²SCAN+rVV10", "starting_structure": "a calculated one from the Open Quantum Materials Database"}, "values": {"band_gap_eV": 2.6, "gap_type": "indirect", "valence_top_at": "zone-boundary point k = (0.5, 0.5, −0.5)", "conduction_bottom_at": "near k = (0, 1, 0.14)", "least_direct_gap_eV": 2.94, "least_direct_gap_at": "near k = (0.84, 0, −0.34)", "band_gap_with_spin_orbit_eV": 2.59}, "ground_state": {"method": "r²SCAN+rVV10", "program": "dft", "energy_above_hull_meV_per_atom": 211, "band_gap_eV": 1.16, "magnetic_order": "none"}, "notes_on_the_results": {"notes": ["The gap with spin–orbit coupling is HSE06's, less the 0.01 eV that the coupling takes from the gap in r²SCAN on this structure.", "The remaining notes are on the crystal's structure and ground state.", "The crystal's relaxation began in space group P-1 with 9 atoms in the primitive cell, and ended within 0.03 Å of the higher symmetry of space group C2/m."]}, "run_times": {"this_property": ["HSE06 single point with band energies (9 atoms, 112 k-points, bands at 6 k-points): 42 s on 16 vCPUs (AMD EPYC).", "r²SCAN single point (9 atoms, 60 k-points): 6 s on 4 vCPUs (AMD EPYC).", "r²SCAN single point (9 atoms, 225 k-points): 6 s on 16 vCPUs (AMD EPYC).", "r²SCAN single point with band energies (9 atoms, 60 k-points, bands at 186 k-points): 7 s on 16 vCPUs (AMD EPYC).", "r²SCAN single point with band energies, 2 runs (9 atoms, 60 k-points): 9 s (bands at 17 k-points) and 13 s (bands at 41 k-points) on 4 vCPUs (AMD EPYC).", "r²SCAN+SOC single point with band energies (9 atoms, 60 k-points, with a search for the band edges over many further k-points): 8 s on 16 vCPUs (AMD EPYC).", "Together these used 19 vCPU-minutes.", "Of these, the runs added for a study of the band edges with spin–orbit coupling (methods run: r²SCAN, r²SCAN+SOC) used 7.5 vCPU-minutes.", "A calculation may also rest on runs that weren't added for it."]}}